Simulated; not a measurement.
{"series": "Si2H6* + F* → SiH3SiH2* + HF* on Mo₃Si(110)", "what_changes": "the layer that covers the face", "about": "These values are gathered from the members' own records, and the series may have further members that aren't given here. A pair of members is compared in the methods that have both. The methods disagree on it if two put it in opposite orders, each by more than any stated margin, and it's otherwise too close to tell if one is within that margin. Signs are counted likewise. A percentage is null where the mean size is within the margin. Agreement between methods doesn't show that they're right.", "quantities": [{"quantity": "the top above the reactants, in eV", "methods_and_checks": ["Plane-wave PAW DFT. rev-vdW-DF2 made the structures and vibrations, from starts that learned potentials proposed, and r²SCAN+rVV10, optB88-vdW and RPBE are single points on those structures. optB88-vdW is close kin to rev-vdW-DF2, so their agreement shows little. RPBE has no dispersion, so it binds large fragments too weakly, to the slab and to each other. A star marks what is adsorbed. Energies are electronic, with no zero-point energy unless they say so. PET-MAD ran with D3 dispersion. A covered cell keeps its whole layer, and no barrier to getting through that is counted. Against 15 barriers of small molecules on Ru, Rh, Ir and NiAl, derived from measurements (three are those of functionals that match molecular beams, one of them RPBE), the mean absolute error was 0.41 eV (46% of the mean size) in rev-vdW-DF2, 0.50 (55%) in r²SCAN+rVV10, 0.35 (39%) in optB88-vdW and 0.16 (18%) in RPBE. On average rev-vdW-DF2 put the 7 from the gas 0.56 eV (77%) too low, the 5 splittings on the surface 0.29 eV (31%) too low and the 3 recombinations 0.28 eV (22%) too high. In rev-vdW-DF2, 29 differences between them of over 0.2 eV (0.87 on average) were 58% off, and 86% had the right sign. So rev-vdW-DF2 missed our pass mark (0.2 eV and 25%, with differences under 50% off and 85% right in sign). RPBE met it. Trends between faces are barely tested. No measured case had a halogen, a precursor or a large ligand, or was on Mo or a silicide. That check is of clean faces. Among spectators only two values were checked, water's binding among O on Ru and CO's barrier to burning among O on Rh (with 0.44 of a layer, against the measured 0.5), and the mean absolute error was 0.18 eV (20% of the mean size) in rev-vdW-DF2, 0.33 (37%) in r²SCAN+rVV10, 0.18 (21%) in optB88-vdW and 0.27 (30%) in RPBE. These are too few for a pass."], "members": [{"member": "none", "rev-vdW-DF2": 1.26, "r²SCAN+rVV10": 1.32, "optB88-vdW": 1.31, "RPBE": 1.37}, {"member": "F*, 20 in the cell, or 14.8 a nm²", "note": "The Si–H distance is already 1.96 Å in the minimum before this saddle, which is past what counts as a bond. Its own record lists doubts. ", "rev-vdW-DF2": 2.1, "r²SCAN+rVV10": 2.13, "optB88-vdW": 2.25, "RPBE": 2.85}], "agreement": {"margin": 0.05, "all methods but RPBE": {"on_each_member's_sign": {"agree": 2, "disagree": 0}, "on_each_pair's_order": {"agree": 1, "disagree": 0}}, "all methods": {"on_each_member's_sign": {"agree": 2, "disagree": 0}, "on_each_pair's_order": {"agree": 1, "disagree": 0}}, "r²SCAN+rVV10 against rev-vdW-DF2": {"on_each_member's_sign": {"agree": 2, "disagree": 0}, "on_each_pair's_order": {"agree": 1, "disagree": 0}, "mean_difference": 0.045, "mean_absolute_difference_as_percent_of_the_mean_size": 2.7, "mean_absolute_difference_in_changes_between_members_as_percent_of_their_mean_size": 3.6}, "optB88-vdW against rev-vdW-DF2": {"on_each_member's_sign": {"agree": 2, "disagree": 0}, "on_each_pair's_order": {"agree": 1, "disagree": 0}, "mean_difference": 0.1, "mean_absolute_difference_as_percent_of_the_mean_size": 6.0, "mean_absolute_difference_in_changes_between_members_as_percent_of_their_mean_size": 11.9}, "RPBE against rev-vdW-DF2": {"on_each_member's_sign": {"agree": 2, "disagree": 0}, "on_each_pair's_order": {"agree": 1, "disagree": 0}, "mean_difference": 0.43, "mean_absolute_difference_as_percent_of_the_mean_size": 25.6, "mean_absolute_difference_in_changes_between_members_as_percent_of_their_mean_size": 76.2}}}]}